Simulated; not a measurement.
{"formula": "Nb2Mn5AlB2", "space_group": "P4/mbm", "property": "orbital make-up of the electronic states", "method": {"name": "r²SCAN, with Löwdin's projections of the states", "program": "our DFT code", "known_error": "In our tests on 61 crystals, our DFT code and VASP agreed within 0.05 eV on a centre and 1 point on a share nine times in ten, but another choice of orbitals often changes a share by 10 to 60% of itself, and typically moves a centre by 0.1 eV, or by 0.3 for an early metal's d and 0.7 for a metal's p."}, "notes": ["Our DFT code projects the states on free atoms' orbitals, made orthogonal by Löwdin's method, and our own script averages over energy, so counts and shares are approximate.", "A shell's centre is the mean energy of the middle 80% of its filled states, over all its element's atoms, and its marks are the means around their 10% and 90% points. Its count includes its share of the bonds, so a formally empty shell has one too.", "Energies are from the Fermi level, and states are counted down to −12 eV, or −17 for Nb 4d, Al 3p and B 2p. A shell may have gaps between its marks, so its centre is a mean and needn't be a level. Weight in a distant band can pull a mark far out, and the centre too.", "Densities of states are of both spins, and are converged to about 5%, except beside narrow peaks and in dips. Those at the Fermi level are averaged over about 0.1 eV, so beside a steep edge they take in its tail.", "The rest of the states lies in shells that aren't named, such as most elements' outer s, or in no orbital, as between the atoms. Most metals' empty p shells aren't projected on, so their neighbours' counts and shares take in part of that weight.", "The remaining notes are on the crystal's structure and ground state.", "r²SCAN can give a metal moments that are too large, or that the real one lacks, and can choose the wrong order."], "caution": "The crystal's structure or ground state is in some doubt; see the notes after the results.", "structure": {"cell": {"a": 8.629, "c": 3.17}, "sites": [["Nb", "4g", 0.1754, 0.6754, 0], ["Mn", "2c", 0, 0.5, 0.5], ["Mn", "8j", 0.068, 0.222, 0.5], ["Al", "2a", 0, 0, 0], ["B", "4g", 0.3811, 0.8811, 0]], "relaxed_in": "r²SCAN", "starting_structure": "a calculated one from the Alexandria database"}, "values": {"filled_shells": {"Nb 4d": {"electrons_per_atom": 4.2, "centre_eV": -2.83, "lower_mark_eV": -5.8, "upper_mark_eV": -0.8}, "Mn 3d": {"electrons_per_atom": 5.8, "centre_eV": -2.43, "lower_mark_eV": -4.6, "upper_mark_eV": -0.8}, "Al 3p": {"electrons_per_atom": 2.5, "centre_eV": -3.43, "lower_mark_eV": -6.5, "upper_mark_eV": -1.3}, "B 2p": {"electrons_per_atom": 2.7, "centre_eV": -4.0, "lower_mark_eV": -6.1, "upper_mark_eV": -1.7}}, "states_at_the_fermi_level_per_eV_per_atom": 0.35, "mean_states_per_eV_per_atom_in_ranges_from_the_fermi_level": {"−1.5 to 0 eV": 0.74, "−0.3 to 0 eV": 0.29, "0 to 0.3 eV": 0.46, "0 to 1.5 eV": 0.79}, "shares_at_the_fermi_level_percent": {"Mn 3d": 66, "Nb 4d": 16, "B 2p": 5, "Al 3p": 3, "the rest": 11}, "states_at_the_fermi_level_per_eV_per_atom_of_its_element": {"Nb 4d": 0.27, "Mn 3d": 0.46, "Al 3p": 0.098, "B 2p": 0.08}}, "ground_state": {"method": "r²SCAN", "program": "our DFT code", "energy_above_hull_meV_per_atom": 101, "magnetic_order": "ferrimagnetic", "kind_of_order_is_decided_in_this_method": false}, "notes_on_the_results": {"notes": ["Within 1.5 eV of the Fermi level the density of states, per eV and atom and averaged over about 0.1 eV, is highest (1.15) at −1.35 eV. Within 1.5 eV of the Fermi level it is lowest (0.27) at −0.15 eV.", "The remaining notes are on the crystal's structure and ground state.", "The magnetic order is undecided, since the lowest states are too close to rank with confidence."]}, "run_times": {"this_property": ["Our DFT code, r²SCAN single point with density of states (20 atoms, 176 k-points, 1,344-point k-mesh for the density of states, spin-polarised): 2.8 min on 16 vCPUs (Intel Xeon)."]}}